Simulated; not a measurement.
{"formula": "EuNiGe3", "space_group": "I4mm", "property": "magnetic ground state among collinear orders", "method": {"name": "r²SCAN", "program": "dft", "known_error": "On compounds whose moments are Eu's in our tests, it told rightly whether a magnet has a net moment or is an antiferromagnet in 40 of 65, gave a net moment to 25 of the 51 antiferromagnets, and gave moments to all 6 that have no magnetic order. Its competing phases and elements may have used one too. Put on one zero, their energies agreed within 0.13 meV per atom in nine of ten, but about one magnetic run in fifty ended in another state."}, "notes": ["The moments are spins alone, and a site's is that within a sphere whose radius is about 0.4 of its atom's shortest bond.", "r²SCAN puts Eu's filled 4f levels too high, which narrows the gap of a compound of divalent Eu or closes it, and its volume can be 5% too small.", "r²SCAN can choose the wrong magnetic order in a metal."], "caution": "Some of these results are doubtful; see the notes after them.", "structure": {"cell": {"a": 4.327, "c": 9.813}, "sites": [["Eu", "2a", 0, 0, 0], ["Ni", "2a", 0, 0, 0.3434], ["Ge", "2a", 0, 0, 0.5801], ["Ge", "4b", 0, 0.5, 0.2453]], "relaxed_in": "r²SCAN", "starting_structure": "a calculated one from the Materials Project"}, "values": {"magnetic_order": "antiferromagnetic", "kind_of_order_is_decided_in_this_method": false, "net_moment_μB_per_formula_unit": 0.0, "site_moments_μB": {"Eu": [6.76, -6.76]}, "list_of_orders": [{"order": "the ground state's order (spins opposed in none of the Eu–Eu pairs at 4.33 Å and all at 5.78 Å)", "energy_meV_per_magnetic_atom": -4.2}, {"order": "spins opposed in half of the Eu–Eu pairs at 4.33 Å and half at 5.78 Å", "energy_meV_per_magnetic_atom": -2.3}, {"order": "spins opposed in all of the Eu–Eu pairs at 4.33 Å and half at 5.78 Å", "energy_meV_per_magnetic_atom": -0.2}, {"order": "parallel spins", "energy_meV_per_magnetic_atom": 0}]}, "measured": ["The measured magnetic order of its Eu atoms is antiferromagnetic, helical, with k about (0.25, 0.05, 0), at 1.9 K, by small-angle neutron scattering, on a single crystal (Singh et al., Nature Communications, 2023).", "A real order can be non-collinear, or repeat over a longer distance than any of the few arrangements that are calculated.", "Measured: saturation moment per atom 1.4 μB (BaNiSn3-type tetragonal, single crystal, in a saturating field, 1.8 K, single-crystal magnetisation)."], "ground_state": {"method": "r²SCAN", "program": "dft", "energy_above_hull_meV_per_atom": 0}, "notes_on_the_results": {"notes": ["By their coarse meshes of k-points, the list's energies can be several meV off.", "Learned potentials relaxed some other structures of this formula and put them higher, and DFT didn't calculate them, so one may still be lower.", "The magnetic order is undecided, since the lowest states are too close to rank with confidence. One of them has a net moment of 6.8 μB per formula unit, and the values are for another. Spins are parallel out to 4.33 Å, and opposed in all of the Eu–Eu pairs at 5.78 Å and in none at 6.12 Å. The spins form alternating (001) layers, 4.9 Å apart.", "This is the lowest state found from four collinear starts. The list's distances and energies, per Eu, are from rougher runs with fewer k-points, on the structure relaxed from parallel spins. With the full k-points, and relaxed only where that promised a gain, this state lies 1.2 meV per Eu below parallel spins. Relaxing this order promised next to no gain, so its structure is the one to which the parallel start relaxed."]}}